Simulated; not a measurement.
{"formula": "Rb2SrPuO4", "space_group": "P2/m", "property": "band gap", "method": {"name": "HSE06, without phonons or spin–orbit coupling", "program": "dft", "known_error": "We have no test on such magnets, and in our tests on four magnetic dioxides of actinides HSE06 missed the measured gap by 0.3 eV on average."}, "notes": ["Whether the gap is direct is judged in the zone of the magnetic cell, which is twice as large as the crystal's primitive cell and folds its bands.", "Spin–orbit coupling, which is left out, splits a partly filled f shell, and may change this gap markedly.", "The remaining notes are on the crystal's structure and ground state.", "A partly filled 5f shell has several states in r²SCAN, and a calculation can end in one that is up to 0.1 eV per atom above the lowest, with another gap and another ranking of the magnetic orders.", "r²SCAN puts the filled 5f levels of plutonium too high and the empty ones too low, so the real gap may be much wider than r²SCAN's, as it was by 1.5 to 2 eV in our tests of three dioxides.", "r²SCAN can choose the wrong magnetic order, or give one to a crystal that really has none."], "caution": "The crystal's structure or ground state is in some doubt; see the notes after the results.", "structure": {"cell": {"a": 6.295, "b": 3.631, "c": 6.836, "beta": 108.21}, "sites": [["Rb", "1a", 0, 0, 0], ["Rb", "1e", 0.5, 0.5, 0], ["Sr", "1f", 0, 0.5, 0.5], ["Pu", "1g", 0.5, 0, 0.5], ["O", "2m", 0.2674, 0, 0.6778], ["O", "2n", 0.2946, 0.5, 0.3181]], "relaxed_in": "r²SCAN", "starting_structure": "a calculated one from the Alexandria database"}, "values": {"band_gap_eV": 3.33, "gap_type": "indirect", "least_direct_gap_eV": 3.45, "band_gap_with_spin_orbit_eV": null}, "ground_state": {"method": "r²SCAN", "program": "dft", "energy_above_hull_meV_per_atom": 0, "band_gap_eV": 1.38, "band_gap_with_spin_orbit_eV": 1.16, "magnetic_order": "antiferromagnetic"}, "notes_on_the_results": {"notes": ["HSE06 with spin–orbit coupling isn't set up here for magnets. The change that the coupling makes in r²SCAN would leave a gap of 3.11 eV, but what it does to this partly filled shell there needn't hold in HSE06.", "The remaining notes are on the crystal's structure and ground state.", "The ground state's moments on plutonium are the spins alone, without the orbital moments that spin–orbit coupling brings. The real moments on plutonium, and their order, may be quite different, or they may vanish."]}, "run_times": {"this_property": ["HSE06 single point with band energies, 2 runs (16 atoms, 3×3×3 k-mesh, bands at 5 k-points, spin-polarised): 4.2 to 5.5 min each on 16 vCPUs.", "PBEsol+U single point, 2 runs (16 atoms, 2×2×2 k-mesh, spin-polarised): 7 to 18 s each on 4 vCPUs.", "PBEsol+U search for the lowest filling of the orbitals (16 atoms, 2×2×2 k-mesh, spin-polarised, light settings): 35 s on 4 vCPUs (AMD EPYC).", "Together these used 2.7 vCPU-hours."]}}